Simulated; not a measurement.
{"formula": "RbBiCo2Cl8", "space_group": "R-3", "property": "effective masses", "method": {"name": "r²SCAN+U+rVV10 without spin–orbit coupling or phonons, as the bare bands' conductivity masses, averaged over each edge's carriers at 300 K", "program": "The DFT code and BoltzTraP2 26.3.1"}, "notes": ["A carrier's mass is the harmonic mean over directions.", "The distance to the next band is the least at one k-point, among the states within 0.1 eV of the edge.", "Spin–orbit coupling on its heavy atoms can change the masses markedly.", "The moments are held in their order, which a real crystal may have lost at 300 K. Another order, even of nearly the same energy, can halve or double a heavy mass.", "Values are capped at 50 mₑ. A heavier mass is only rough, and the interpolation's noise can make it far too light.", "These masses can depend strongly on the U, and with the same U two codes differed by a quarter in one of our tests. Real carriers in such a crystal may hop as small polarons, which are left out.", "Coordinates of k are in the reciprocal axes of the conventional cell.", "The remaining notes are on the crystal's structure and ground state.", "In our tests on five chlorides and bromides, the gap in r²SCAN with a U was up to 1.5 eV too narrow.", "With spin–orbit coupling a gap in r²SCAN+U+rVV10 is usually too narrow, so it needn't be nearer the real one than the gap without.", "r²SCAN+U+rVV10 can choose the wrong magnetic order, or give one to a crystal that really has none."], "caution": "Some of these results are doubtful; see the notes after them.", "values": {"electron_mass_mₑ": 13, "electron_masses_by_direction_mₑ": {"in the ab plane": 9.0, "along c": "over 50"}, "electron_density_of_states_mass_mₑ": 17, "effective_density_of_conduction_states_at_300_K_per_cm3": 1.8e+21, "conduction_bottom_at": "near k = (0.32, 0.33, 0.16)", "distance_to_the_next_conduction_band_of_its_spin_eV": 0.19, "hole_mass_mₑ": 11, "hole_masses_by_direction_mₑ": {"in the ab plane": 7.8, "along c": 39}, "hole_density_of_states_mass_mₑ": 13, "effective_density_of_valence_states_at_300_K_per_cm3": 1.2e+21, "valence_top_at": "near k = (0.32, 0.33, 0.16)", "distance_to_the_next_valence_band_of_its_spin_eV": 0.06}, "structure": {"cell": {"a": 6.391, "c": 27.265}, "sites": [["Rb", "3a", 0, 0, 0], ["Bi", "3b", 0, 0, 0.5], ["Co", "6c", 0, 0, 0.2523], ["Cl", "6c", 0, 0, 0.333], ["Cl", "18f", 0.0162, 0.3564, 0.5574]], "relaxed_in": "r²SCAN+U+rVV10 (U = 2.3 eV on Co)", "starting_structure": "a calculated one from the Alexandria database"}, "ground_state": {"method": "r²SCAN+U+rVV10", "program": "dft", "energy_above_hull_meV_per_atom": 64, "magnetic_order": "antiferromagnetic"}, "notes_on_the_results": {"notes": ["Electrons, whose edge lies at a point near k = (0.32, 0.33, 0.16): 9.01 mₑ in the ab plane and 240 along c, with a harmonic mean of 13.3. Their density-of-states mass, with all bands and valleys, is 17.2 mₑ. At the edge's own wavevector, the next band of its spin lies 0.21 eV higher. Among the states within 0.1 eV of the edge, that vertical distance falls to about 0.19 eV.", "HSE06 puts the conduction bottom at zone-boundary point k = (0.5, 0, 0.5), so the electrons' masses may differ from these.", "HSE06 puts the valence top at zone-boundary point k = (0, 0.5, 1), so the holes' masses may differ from these."], "on_the_method": {"known_error": "We have no test on magnets or on bands as narrow as its electrons' and holes', whose masses depend strongly on the functional and the U, and whose real carriers often hop as small polarons."}}, "run_times": {"this_property": ["r²SCAN+U+rVV10 single point with band energies, 5 runs (12 atoms, 196 k-points, spin-polarised): from 15 s (bands at 2 k-points) to 2.0 min (bands at 320 k-points) on 16 vCPUs, summing to 4.6 min.", "BoltzTraP2, band interpolation and Boltzmann transport (12 atoms, 12 bands, 224 irreducible k-points): 7 s on 4 vCPUs (Intel Xeon).", "Together these used 74 vCPU-minutes."]}}